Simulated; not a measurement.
{"material": "amorphous As₁₈P₉Se₅₂Te₂₁", "family": "infrared chalcogenide glasses", "design": {"base": "Se", "second": "As", "second_percent": 18, "third": "Te", "third_percent": 21, "fourth": "P", "fourth_percent": 9}, "nominal_atomic_percent": {"As": 18.0, "P": 9.0, "Se": 52.0, "Te": 21.0}, "method": "One cell of this glass, which learned potentials quenched from the melt and DFT then relaxed. One cell's values scatter about the glass's. The melts were cooled under a load, which was chosen to bring six trial glasses near their measured densities. So fast a quench leaves more disorder than a real glass has, and the composition may really crystallise or unmix. VASP then calculated the cells in r²SCAN+rVV10 at one k-point, without spin. A cell counts as relaxed if no force is over 0.15 eV/Å. A learned potential proposes how the ions follow a strain or a field, and directions in which it slides are pinned. That can leave one cell's modulus a fifth too high. The moduli are Voigt's averages, an upper bound. Neighbours are counted within 0.4 Å of the sum of their covalent radii but not across four-membered rings, and their means are over the atoms. The mean bond length averages each kind of bond's median. The formation energy is from the elements' crystals and molecules, whose runs had their own cutoff and k-meshes, with no correction. The electrons' responses are plain r²SCAN's. The spectrum is of independent electrons on a finer mesh, with the empty bands raised by HSE06's shift. Tauc's line is fitted where α is 100,000 to 400,000 per cm. The index is at 1550 nm, from that spectrum alone. The index leaves out the defects' absorption, below the Tauc gap or under 0.25 eV in r²SCAN. A nearly gapless cell's index can be a fifth from the others'.", "check_against_measurements": {"summary": "Against measurements on chalcogenide films and glasses, this method's mean error, and its root-mean-square error in a change, were: density 3% low and 4% (32 cases, and 1 with no value); Young's modulus 14% low and 20% (32 cases); index 7% high and 11% (18 cases); dielectric constant κ 4% high and 24% (8 cases, and 2 with no value); Tauc gap 22% low and 29% (27 cases). Over amorphous materials of all sorts, they were 1% high and 2% for 50 bond lengths, and 1% high and 13% for 53 coordination numbers. Between like materials the Tauc gap did no better than predicting no change. There were too few cases to judge dielectric constant κ. No formation energy or thermal conductivity was compared.", "properties": {"density": {"bar": "met", "least_change_taken_as_resolved": "10%"}, "Young's modulus": {"bar": "missed, with an error in a change of 20%, against a bar of 13% and 44% for predicting no change", "least_change_taken_as_resolved": "22%"}, "refractive index": {"bar": "missed, with an error in a change of 11%, against a bar of 3.5% and 22% for predicting no change", "least_change_taken_as_resolved": "13%"}, "mean bond length": {"bar": "missed, with an error in a change of 2.7% among films, against a bar of 2% and 22% for predicting no change", "least_change_taken_as_resolved": "4%"}, "mean coordination number": {"bar": "missed, with an error in a change of 13% (15% among films), against a bar of 10% and 69% for predicting no change", "least_change_taken_as_resolved": "17%"}}, "failed": {"Tauc gap, between like materials": "an error in a change of 29%, against a bar of 9% and 24% for predicting no change"}}, "atoms_in_the_cell": {"As": 19, "P": 9, "Se": 54, "Te": 22}, "density_g_per_cm3": 4.589, "youngs_modulus_gpa": 17.8, "mean_coordination": 2.288, "mean_bond_length_angstrom": 2.461, "formation_energy_ev_per_atom": 0.02, "static_dielectric_constant": 13.338, "refractive_index": 3.096, "tauc_gap_ev": 1.223, "bulk_modulus_gpa": 13.691, "shear_modulus_gpa": 6.935, "electronic_dielectric_constant": 9.063, "hse06_gap_between_levels_at_gamma_ev": 1.282, "failures": [], "structure_from_the_learned_potential": {"cubic_cell_side_angstrom": 14.594, "positions_angstrom": {"As": [[9.315, 3.194, 7.436], [9.479, 7.868, 5.69], [3.351, 12.083, 6.87], [2.418, 0.703, 7.511], [9.183, 11.294, 4.437], [13.722, 11.199, 1.077], [7.706, 7.866, 14.334], [5.199, 9.939, 13.775], [4.36, 4.986, 4.642], [0.93, 9.48, 11.318], [7.734, 6.518, 6.914], [3.317, 8.902, 10.832], [1.155, 7.071, 8.249], [11.876, 7.528, 9.128], [13.689, 7.906, 3.76], [5.778, 13.304, 9.198], [1.821, 3.446, 13.026], [11.752, 2.068, 5.337], [13.305, 1.78, 1.884]], "P": [[1.462, 3.208, 3.158], [9.301, 3.793, 10.742], [8.03, 14.362, 1.562], [14.479, 12.615, 12.624], [0.174, 13.151, 0.173], [9.905, 12.613, 14.435], [1.777, 10.446, 3.261], [4.142, 6.351, 6.578], [10.303, 7.681, 2.203]], "Se": [[3.788, 8.106, 13.063], [4.22, 3.48, 13.283], [0.392, 0.44, 6.137], [1.983, 12.677, 3.57], [1.206, 9.91, 1.195], [10.329, 4.814, 9.042], [13.325, 0.753, 10.489], [1.297, 5.821, 12.709], [3.953, 14.234, 5.986], [10.043, 12.21, 12.251], [10.243, 1.08, 3.728], [0.114, 9.909, 4.735], [1.127, 1.281, 2.053], [7.993, 2.29, 9.752], [7.727, 12.273, 0.707], [11.598, 9.45, 10.605], [9.605, 0.303, 14.566], [2.792, 4.124, 1.572], [2.869, 2.992, 4.938], [13.209, 6.894, 5.854], [10.831, 1.318, 7.468], [1.831, 11.466, 12.364], [12.484, 8.871, 7.083], [5.393, 12.118, 11.245], [2.588, 7.957, 6.391], [5.427, 11.329, 7.934], [8.22, 13.152, 8.99], [13.038, 10.213, 13.655], [6.548, 1.94, 3.903], [5.952, 8.748, 1.142], [1.458, 4.798, 7.433], [8.12, 5.427, 11.821], [7.689, 7.913, 8.859], [11.632, 9.187, 3.283], [2.901, 6.698, 9.926], [9.638, 9.107, 0.542], [10.636, 4.193, 5.488], [2.42, 13.284, 8.843], [11.105, 12.29, 5.495], [14.185, 4.15, 3.597], [0.295, 12.784, 5.622], [5.897, 7.497, 5.653], [7.631, 13.08, 4.848], [10.5, 3.032, 12.324], [8.54, 9.974, 6.354], [3.62, 9.372, 3.641], [0.709, 10.145, 8.981], [12.929, 14.495, 0.223], [8.412, 7.468, 3.528], [7.31, 9.508, 12.624], [12.761, 3.218, 0.06], [6.221, 1.102, 0.851], [6.602, 4.745, 1.426], [13.684, 6.596, 10.275]], "Te": [[5.633, 11.513, 4.258], [3.149, 14.235, 14.012], [3.108, 6.396, 2.737], [11.406, 11.237, 8.841], [14.009, 12.334, 9.059], [11.67, 13.6, 3.385], [2.031, 3.188, 10.425], [13.446, 3.324, 10.383], [4.5, 12.683, 1.938], [12.519, 7.405, 14.361], [6.328, 6.15, 10.174], [1.002, 0.204, 11.796], [13.794, 3.714, 7.641], [11.379, 5.135, 1.262], [6.902, 1.57, 6.404], [4.87, 3.11, 10.779], [9.063, 14.386, 11.05], [7.619, 3.015, 14.43], [0.366, 6.354, 0.398], [7.912, 4.153, 3.549], [5.597, 14.158, 12.775], [5.12, 3.366, 7.435]]}}, "structure_relaxed_by_dft": {"cubic_cell_side_angstrom": 14.697, "positions_angstrom": {"As": [[9.156, 2.992, 7.174], [9.56, 7.992, 5.891], [2.891, 12.088, 7.538], [2.514, 0.909, 7.714], [9.298, 11.442, 4.726], [13.974, 11.094, 0.955], [8.106, 7.869, 14.274], [5.419, 9.865, 13.924], [4.453, 5.239, 4.383], [1.384, 9.896, 10.975], [7.747, 6.613, 6.937], [3.708, 9.062, 10.685], [1.322, 7.259, 8.144], [11.934, 7.694, 9.029], [13.798, 8.329, 3.711], [5.779, 13.081, 9.54], [1.201, 3.409, 12.89], [11.809, 1.622, 5.478], [13.543, 1.696, 2.237]], "P": [[1.574, 3.274, 3.203], [9.561, 3.296, 10.562], [8.003, 14.6, 1.688], [14.519, 12.749, 12.647], [0.181, 13.135, 0.12], [9.985, 12.762, 0.071], [1.987, 10.553, 3.164], [4.26, 6.487, 6.415], [10.43, 7.966, 2.457]], "Se": [[3.998, 8.179, 12.915], [3.526, 2.733, 13.44], [0.292, 0.734, 6.658], [2.214, 12.811, 3.402], [1.446, 9.96, 1.1], [10.438, 4.358, 8.748], [12.926, 0.302, 10.093], [1.442, 5.809, 12.963], [3.828, 14.476, 6.043], [10.305, 12.361, 12.575], [10.736, 0.851, 3.436], [0.231, 10.332, 4.601], [1.369, 1.29, 2.216], [7.974, 2.065, 9.681], [7.843, 12.41, 0.986], [11.369, 9.619, 10.414], [9.606, 0.333, 0.086], [2.658, 4.328, 1.556], [3.033, 3.25, 4.91], [13.438, 7.156, 5.736], [10.289, 0.879, 7.232], [1.92, 11.911, 12.209], [12.744, 9.055, 7.148], [5.164, 11.974, 11.596], [2.648, 8.047, 6.277], [5.133, 11.287, 8.094], [8.128, 12.612, 9.352], [13.381, 10.077, 13.571], [6.773, 2.071, 4.637], [6.129, 8.239, 0.908], [1.297, 4.924, 7.356], [8.707, 5.019, 11.824], [7.786, 7.748, 9.075], [11.68, 9.564, 3.495], [2.98, 6.85, 9.895], [9.717, 9.307, 0.731], [10.82, 3.816, 5.387], [2.397, 13.736, 9.247], [11.28, 12.493, 5.605], [14.292, 3.97, 3.741], [14.476, 13.204, 6.654], [5.98, 7.854, 5.838], [7.781, 13.267, 5.067], [10.944, 2.358, 11.894], [8.727, 10.134, 6.718], [3.815, 9.48, 3.52], [1.294, 10.432, 8.6], [13.064, 14.463, 0.471], [8.502, 7.964, 3.727], [7.532, 9.665, 12.749], [12.637, 2.938, 0.375], [6.168, 1.169, 0.86], [7.37, 4.707, 0.856], [13.732, 7.17, 10.597]], "Te": [[5.831, 11.681, 4.393], [2.994, 0.226, 13.949], [2.876, 6.593, 2.768], [11.371, 11.415, 8.624], [13.822, 12.744, 9.258], [12.05, 13.345, 3.292], [1.704, 3.426, 10.297], [13.409, 4.626, 10.571], [4.527, 12.92, 2.273], [12.623, 7.742, 14.423], [6.736, 5.889, 10.468], [0.267, 0.387, 11.74], [13.535, 4.404, 7.78], [11.555, 4.966, 1.54], [6.067, 1.122, 6.737], [4.503, 2.794, 10.629], [9.098, 14.182, 11.137], [7.231, 2.792, 13.874], [0.179, 6.365, 0.424], [9.14, 4.007, 2.562], [5.503, 13.93, 13.238], [4.951, 3.429, 7.882]]}}, "run_times": ["melt and quench on a learned NEP in LAMMPS, and an anneal on PET-MAD-S 1.6, 6 runs (96 to 104 atoms): 1,105 to 1,233 s each on 4 vCPUs (AMD EPYC).", "r²SCAN+rVV10 relaxation in VASP, 6 runs (96 to 104 atoms): 532 to 5,902 s each on 16 vCPUs (AMD EPYC, Intel Xeon).", "r²SCAN response to a field in VASP, with no result: 72 s on 16 vCPUs (Intel Xeon).", "r²SCAN+rVV10 elastic constants in VASP, 6 runs (96 to 104 atoms): 819 to 2,232 s each on 16 vCPUs (AMD EPYC, Intel Xeon).", "HSE06 levels in VASP, 4 runs (96 to 104 atoms): 194 to 531 s each on 16 vCPUs (AMD EPYC, Intel Xeon).", "r²SCAN optical spectrum in VASP, 4 runs (96 to 104 atoms): 365 to 924 s each on 16 vCPUs (AMD EPYC, Intel Xeon).", "r²SCAN response to a field in VASP, 3 runs (96 to 104 atoms): 1,322 to 6,285 s each on 16 vCPUs (AMD EPYC, Intel Xeon).", "r²SCAN+rVV10 force constants in VASP, 3 runs (96 to 104 atoms): 401 to 700 s each on 16 vCPUs (AMD EPYC, Intel Xeon)."]}